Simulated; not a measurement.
{"formula": "CaNb10O18", "space_group": "Pc", "property": "refractive index and optical absorption", "method": {"name": "r²SCAN by independent particles, moved to HSE06's gap, without excitons, local fields, phonons or spin–orbit coupling", "program": "dft", "known_error": "In our tests on 54 crystals with direct gaps over 1.2 eV, it missed the refractive index measured below the gap by 3% on average, while Abbe numbers were about a quarter too high, and absorption near the edge was often only half the measured."}, "caution": "The crystal's structure or ground state is in some doubt; see the notes after the results.", "values": {"refractive_index_at_long_wavelengths": 3.2, "electronic_permittivity": 10.3, "refractive_index_at_589_nm": 3.73, "refractive_index_at_589_nm_by_polarisation": {"at 52° from c": 3.83, "along b": 3.36, "at 31° from a": 4.14}, "birefringence_at_long_wavelengths": 0.384, "birefringence_at_589_nm": 0.78, "abbe_number": null, "onset_of_direct_absorption_at_1_per_μm_eV": 1.11, "onset_above_band_gap_eV": 0.2, "onset_of_direct_absorption_at_10_per_μm_eV": 1.72, "direct_absorption_at_589_nm_per_μm": 35, "efficiency_of_an_ideal_solar_cell_0.5_μm_thick_by_direct_absorption_percent": 24.2}, "structure": {"cell": {"a": 7.862, "b": 9.215, "c": 10.378, "beta": 110.84}, "sites": [["Ca", "2a", 0, 0.2236, 0], ["Nb", "2a", 0.0108, 0.3665, 0.3055], ["Nb", "2a", 0.0145, 0.137, 0.6392], ["Nb", "2a", 0.1939, 0.3833, 0.5919], ["Nb", "2a", 0.2072, 0.1233, 0.4522], ["Nb", "2a", 0.4159, 0.1365, 0.2388], ["Nb", "2a", 0.4181, 0.3736, 0.9114], ["Nb", "2a", 0.6003, 0.126, 0.0293], ["Nb", "2a", 0.6131, 0.3648, 0.7019], ["Nb", "2a", 0.8174, 0.3788, 0.4898], ["Nb", "2a", 0.8314, 0.1183, 0.3498], ["O", "2a", 0.005, 0.4747, 0.1135], ["O", "2a", 0.0192, 0.0248, 0.83], ["O", "2a", 0.2058, 0.2355, 0.2721], ["O", "2a", 0.2068, 0.0095, 0.1147], ["O", "2a", 0.2093, 0.4965, 0.9298], ["O", "2a", 0.2182, 0.263, 0.7725], ["O", "2a", 0.3907, 0.2482, 0.0706], ["O", "2a", 0.4119, 0.2521, 0.5788], ["O", "2a", 0.4284, 0.0048, 0.4029], ["O", "2a", 0.4279, 0.4881, 0.7431], ["O", "2a", 0.5974, 0.4964, 0.54], ["O", "2a", 0.5979, 0.01, 0.2001], ["O", "2a", 0.6129, 0.2484, 0.3635], ["O", "2a", 0.6347, 0.2553, 0.8739], ["O", "2a", 0.8125, 0.2339, 0.1674], ["O", "2a", 0.8123, 0.4949, 0.8238], ["O", "2a", 0.8132, 0.2607, 0.6654], ["O", "2a", 0.8215, 0.0091, 0.0113]], "relaxed_in": "r²SCAN", "starting_structure": "a guess, made by putting other elements into another crystal's structure, and relaxing or resizing it with learned potentials"}, "ground_state": {"method": "r²SCAN", "program": "dft", "energy_above_hull_meV_per_atom": 1, "magnetic_order": "none"}, "notes_on_the_results": {"notes": ["Every transition is moved up by 0.52 eV, which makes the least direct gap 1.06 eV, as in HSE06. The band gap in HSE06 is 0.90 eV, and without phonons nothing is absorbed between the two.", "The transition across r²SCAN's least direct gap, at Γ, is forbidden or nearly so: its Kane energy 2|p|²/m is under 0.01 eV. The first transition at that point whose mean Kane energy is 1 eV or more lies 2.44 eV higher.", "Some polarisation reaches 1 per μm at 1.09 eV, and at 1.25 eV all of them do, a spread of 0.16 eV. The first polarisation lies at 46° from a and the last at 32° from c, 83° apart.", "Up to 8 eV, the mean ε₂, smoothed by 0.1 eV, has peaks of 11 at 2.1 eV, 7.7 at 3.8 eV and 9.7 at 5.5 eV.", "Light of 589 nm lies above the direct gap, so the index there is the real part of a complex one, which we haven't tested and which can change fast with the wavelength. The mean index doesn't rise from 656 nm to 486, where it is 3.84 and 2.65, so it has no Abbe number.", "Sunlight (AM1.5G) offers 52.1 mA/cm² above the band gap of 0.90 eV, of which a film 500 nm thick on a mirror, with no reflection at its front, absorbs 43.0 by direct transitions. With only the radiative loss of a perfect absorber with that gap, a film's efficiency would be 24.2%.", "The onsets share the error of HSE06's gap. In our tests on 27 semiconductors to which it gave under 1 eV, HSE06 missed the measured gap by 0.2 eV on average.", "The remaining notes are on the crystal's structure and ground state.", "The crystal's relaxation began in space group P1 with 58 atoms in the primitive cell, and ended within 0.03 Å of the higher symmetry of space group Pc.", "In r²SCAN, a gap as narrow as this crystal's is often half the real one, or less."]}, "run_times": {"this_property": ["HSE06 single point with band energies (58 atoms, 20 k-points, bands at 7 k-points): 88 s on 32 vCPUs (AMD EPYC).", "HSE06 single point (58 atoms, 20 k-points): 1.7 min on 32 vCPUs (Intel Xeon).", "r²SCAN single point with independent-particle optics (58 atoms, 48 k-points, 24-point k-mesh for the optics, 516 bands, k·p interpolation between the k-points): 4.5 min on 16 vCPUs (Intel Xeon).", "r²SCAN single point with independent-particle optics (58 atoms, 48 k-points, 1 k-point for the optics, 182 empty bands): 4.5 min on 16 vCPUs (Intel Xeon).", "Together these used 4.1 vCPU-hours."]}}